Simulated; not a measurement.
{"formula": "RuC4O4I2", "space_group": "C2/c", "property": "band gap", "method": {"name": "HSE06, without phonons or spin–orbit coupling, but for the values that name the coupling", "program": "dft", "known_error": ""}, "notes": ["If this gap lies between the filled and the empty d levels of Ru, excitations within that shell can absorb light far below it.", "HSE06's band edges were sought on its k-mesh, at points where the ground state's bands lie at or near their edges, and where its own levels pointed to a narrower gap. So a place that symmetry doesn't fix is usually taken from those bands, and is only rough.", "The change that spin–orbit coupling makes to the gap is from HSE06 made self-consistent with it.", "Coordinates of k are in the reciprocal axes of the conventional cell."], "structure": {"cell": {"a": 7.074, "b": 10.823, "c": 12.433, "beta": 93.05}, "sites": [["Ru", "4e", 0, 0.0067, 0.25], ["C", "8f", 0.1168, 0.1243, 0.1602], ["C", "8f", 0.2272, -0.0113, 0.3473], ["O", "8f", 0.1422, 0.5273, 0.5981], ["O", "8f", 0.1879, 0.1916, 0.1053], ["I", "8f", 0.1654, 0.1692, 0.6241]], "relaxed_in": "r²SCAN+rVV10", "starting_structure": "a calculated one from the Materials Project"}, "values": {"band_gap_eV": 3.35, "gap_type": "indirect", "valence_top_at": "near k = (0.31, 0.06, −0.22)", "conduction_bottom_at": "near k = (0.4, 0, 0.17)", "least_direct_gap_eV": 3.38, "least_direct_gap_at": "near k = (0.4, 0, 0)", "band_gap_with_spin_orbit_eV": 3.17, "gap_type_with_spin_orbit": "indirect, but nearly direct", "least_direct_gap_with_spin_orbit_eV": 3.19}, "ground_state": {"method": "r²SCAN+rVV10", "program": "dft", "energy_above_hull_meV_per_atom": 133, "band_gap_eV": 2.58, "band_gap_with_spin_orbit_eV": 2.42, "magnetic_order": "none"}, "notes_on_the_results": {"notes": ["At their nearest, the two edges' k-points lie 0.22 Å⁻¹ apart."]}, "run_times": {"this_property": ["HSE06 single point with band energies (22 atoms, 30 k-points, bands at 6 k-points): 50 s on 32 vCPUs (Intel Xeon).", "HSE06 single point with band energies (22 atoms, 12 k-points, bands at 4 k-points): 26 s on 16 vCPUs (Intel Xeon).", "HSE06+SOC single point with band energies (22 atoms, 12 k-points, bands at 4 k-points): 2.6 min on 32 vCPUs (Intel Xeon).", "Together these used 2.0 vCPU-hours."]}}